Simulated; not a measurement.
{"material": "amorphous SiO₂/largely crystalline HfO₂ with an oxide layer of 75% B and 25% Li", "family": "dipole layers between amorphous silica and largely crystalline hafnia", "design": {"dopant": "Li", "codopant": "B", "share": 75}, "added_cations_1e14_per_cm2": {"B": 5.44, "Li": 1.81}, "method": "Learned potentials made this structure. NEP89 quenched the two films, and PET-MAD relaxed them, and then, with every mass set to 25 u, melted the middle of the stack at 5000 K, held it at 3200 K for 4.5 ps, cooled it to 1400 K in 9 ps and then to 100 K, and relaxed it. r²SCAN at 500 eV (PAW, Γ point, dipole correction) then relaxed it for up to 12 steps, towards 0.12 eV/Å. Atoms tagged 0 stayed where the potentials put them, and those tagged 2 moved as one body. The undoped stacks' and crystalline oxides' values were calculated beforehand in the DFT code, with the same PAW files. A threshold shift is the vacuum step of a blank, which is the same stack with a layer of HfO₂, less this stack's.", "check_against_measurements": "This method missed its check: for six elements, differences between mean shifts were 0.32 V off, where 0.25 was allowed and predicting no change gives 0.44. That supports a large change's direction, and not its size. The other quantities are unchecked. No measured shift was compared for B. No measured shift was compared for Li.", "limits": "There is no silicon channel, gate metal or fixed charge, and the layer was put at the interface by hand. The potentials have no explicit long-range electrostatics. PET-MAD's energies favour large dipoles more than r²SCAN's do, so it probably exaggerates differences between layers. The slab's free faces can set its gap. The melt's height is fixed by an assumed volume for each oxide, which the added thickness mostly repeats.", "note": "This is one small glass. Its step scatters from glass to glass by 0.6 to 1.2 V, depending on the layer, so only the mean of many is a prediction. A state's shares are as the DFT code divides it among the atoms, and another division would give other shares.", "zero_of_the_shifts": "The blank only adds HfO₂ to HfO₂, which should shift nothing, yet its vacuum step lies 0.26 ± 0.05 V from that of the stack with no layer, for an unknown cause. So the zero of these shifts is unsure by about that much, and those from the blank were mostly more negative than the measured ones.", "threshold_shift_of_all_cells_V": {"mean": -0.619, "standard_error": 0.096, "cells": 128, "mean_from_the_stack_with_no_layer": -0.355}, "r2SCAN": {"vacuum_step_hafnia_less_silica_eV": -1.532, "slab_gap_eV": 4.212, "highest_filled_state_shares": {"O": 0.93, "Si": 0.01, "Hf": 0.03, "Li": 0.0, "B": 0.02}, "lowest_empty_state_shares": {"O": 0.4, "Si": 0.0, "Hf": 0.6, "Li": 0.0, "B": 0.0}, "threshold_shift_V": 0.516, "largest_force_left_eV_per_angstrom": 0.868, "dopants": {"B": {"effective_coordination_number": 3.09, "oxygen_bond_angstrom": 1.384, "share_of_its_oxygens_on_Si": 0.35, "share_of_its_oxygens_on_Hf": 0.53}, "Li": {"effective_coordination_number": 3.53, "oxygen_bond_angstrom": 1.976, "share_of_its_oxygens_on_Si": 0.5, "share_of_its_oxygens_on_Hf": 0.38}}, "Si_O_Si_bridges": 44, "oxygens_on_one_Si": 8, "O_O_bonds": 0}, "structure_from_the_learned_potentials": {"cell_angstrom": [10.5, 10.5, 28.0], "elements": "O Si O O O Si Si Si Si O O Si O O O O Si O O O O O O Si O Si O O O O O Si O O O O Si O O Si O O Si O Si Si O O O Si Si Si Si O Si Si O Si O O O Si Si O O O O O O O O O O Hf O O O Hf Hf Hf O O O Hf O O O O Hf Hf Hf Hf O Hf Hf O O O O O Hf Hf O O O Hf Hf Hf O O O O O O O Hf O O O O O O O Hf O O Hf Hf Hf O O Hf O O O O Hf O O O O O O Hf O O Li O B O B O O O B B B O O O Li B", "tags": "100111011111110000011000110101110111101010111000010100011101000001110001222211122121211111112122112221212221222211121112211212122111221122112212111111111111111111", "positions_angstrom": [[4.663, 9.534, 11.857], [4.524, 10.298, 5.757], [1.972, 4.996, 6.303], [3.257, 10.408, 9.799], [2.313, 4.758, 11.092], [4.558, 2.482, 11.888], [3.104, 3.962, 6.874], [9.879, 6.49, 12.026], [5.955, 9.118, 10.978], [0.96, 8.554, 10.081], [8.66, 6.802, 13.069], [0.77, 8.918, 11.656], [3.414, 1.363, 11.996], [7.599, 2.874, 10.23], [4.598, 0.019, 7.395], [3.506, 0.895, 5.094], [0.924, 6.164, 6.769], [7.426, 4.479, 6.15], [9.435, 8.549, 8.467], [10.495, 5.007, 12.222], [7.256, 9.899, 11.452], [1.912, 10.171, 6.699], [0.801, 6.593, 8.338], [9.848, 1.529, 6.102], [8.248, 7.348, 15.401], [5.807, 6.141, 11.271], [3.828, 8.836, 5.533], [8.649, 1.471, 12.093], [4.62, 3.964, 6.206], [7.621, 3.674, 12.945], [4.476, 5.928, 10.349], [10.432, 7.576, 9.3], [3.237, 8.404, 8.052], [6.001, 1.796, 11.892], [5.45, 5.956, 12.838], [0.598, 7.515, 12.445], [3.346, 10.369, 11.433], [7.57, 10.186, 7.351], [0.617, 1.367, 14.416], [2.565, 8.672, 6.577], [9.901, 9.731, 11.884], [9.697, 3.078, 6.508], [7.448, 2.581, 11.842], [6.374, 7.613, 11.18], [1.256, 6.406, 15.04], [2.15, 1.126, 5.977], [9.974, 0.565, 7.415], [9.91, 5.659, 6.385], [6.497, 2.114, 6.738], [3.564, 4.634, 9.994], [7.138, 0.727, 6.167], [8.688, 0.087, 11.273], [8.919, 4.444, 6.856], [8.658, 4.427, 8.475], [4.135, 9.626, 8.68], [7.338, 4.225, 9.419], [5.526, 9.242, 9.411], [1.546, 4.624, 12.536], [6.092, 4.233, 8.353], [2.055, 5.526, 13.863], [2.488, 2.455, 6.873], [8.942, 10.105, 8.233], [6.124, 3.7, 6.809], [1.508, 7.546, 6.095], [8.492, 1.073, 5.322], [6.992, 5.292, 10.574], [8.873, 0.286, 9.682], [9.577, 6.778, 10.447], [3.309, 4.565, 8.339], [6.03, 0.002, 5.221], [0.724, 1.404, 5.245], [4.344, 3.298, 10.493], [3.607, 2.645, 21.088], [5.357, 3.762, 21.369], [0.11, 5.172, 20.887], [5.35, 5.133, 22.838], [1.762, 6.485, 18.991], [6.964, 0.087, 18.884], [7.249, 5.277, 18.745], [7.11, 1.179, 22.479], [7.108, 10.422, 20.897], [0.123, 8.66, 17.469], [1.856, 10.382, 22.851], [5.272, 2.68, 17.255], [7.105, 7.896, 21.08], [5.456, 1.416, 18.92], [1.944, 9.209, 19.169], [8.919, 1.188, 18.829], [2.035, 7.836, 17.391], [3.617, 0.031, 18.732], [0.202, 5.204, 18.705], [1.929, 2.556, 17.447], [3.596, 5.173, 20.887], [8.809, 2.653, 17.485], [8.861, 3.76, 21.372], [8.854, 5.135, 22.839], [0.406, 1.068, 16.829], [5.374, 4.386, 19.173], [8.863, 10.383, 22.849], [5.358, 10.383, 22.852], [5.355, 9.013, 21.379], [3.468, 5.231, 18.814], [3.604, 10.421, 20.895], [5.362, 9.326, 19.266], [0.11, 2.646, 21.09], [3.601, 6.424, 22.473], [1.858, 3.763, 21.376], [0.126, 10.386, 18.663], [0.109, 10.423, 20.891], [0.104, 7.897, 21.083], [5.361, 2.326, 22.898], [1.85, 7.576, 22.902], [8.861, 4.035, 19.268], [3.622, 3.894, 17.304], [3.637, 1.384, 17.209], [3.609, 1.176, 22.479], [7.134, 3.81, 17.345], [6.722, 6.974, 17.794], [2.059, 9.716, 12.133], [1.86, 2.325, 22.906], [5.355, 7.573, 22.901], [9.133, 6.35, 18.21], [7.16, 1.197, 16.906], [7.102, 6.426, 22.468], [6.75, 9.435, 16.985], [7.1, 5.172, 20.883], [5.25, 7.925, 16.735], [8.856, 9.014, 21.375], [0.11, 1.174, 22.479], [0.089, 3.63, 17.449], [1.511, 5.802, 16.576], [8.631, 8.1, 17.214], [7.112, 2.646, 21.085], [8.851, 7.575, 22.9], [5.241, 7.237, 14.907], [1.762, 1.16, 18.931], [1.853, 9.014, 21.376], [3.603, 7.896, 21.089], [1.849, 7.868, 15.34], [1.908, 3.898, 19.212], [1.854, 5.134, 22.849], [8.859, 2.326, 22.906], [8.673, 9.192, 19.127], [0.103, 6.427, 22.472], [3.948, 6.707, 17.588], [5.327, 2.635, 15.264], [9.086, 2.922, 13.738], [4.978, 4.922, 14.911], [5.002, 3.609, 14.399], [8.784, 10.022, 16.115], [5.242, 6.077, 14.17], [1.491, 3.092, 13.061], [10.182, 6.215, 14.772], [4.426, 3.454, 13.172], [7.59, 10.468, 16.433], [10.375, 1.439, 15.573], [8.988, 6.813, 14.412], [3.656, 9.176, 17.151], [9.258, 2.22, 15.553], [2.032, 2.988, 15.398], [3.04, 4.621, 15.57], [1.443, 2.478, 14.29]]}, "structure_after_r2SCAN": {"cell_angstrom": [10.5, 10.5, 28.0], "elements": "O Si O O O Si Si Si Si O O Si O O O O Si O O O O O O Si O Si O O O O O Si O O O O Si O O Si O O Si O Si Si O O O Si Si Si Si O Si Si O Si O O O Si Si O O O O O O O O O O Hf O O O Hf Hf Hf O O O Hf O O O O Hf Hf Hf Hf O Hf Hf O O O O O Hf Hf O O O Hf Hf Hf O O O O O O O Hf O O O O O O O Hf O O Hf Hf Hf O O Hf O O O O Hf O O O O O O Hf O O Li O B O B O O O B B B O O O Li B", "tags": "100111011111110000011000110101110111101010111000010100011101000001110001222211122121211111112122112221212221222211121112211212122111221122112212111111111111111111", "positions_angstrom": [[4.714, 9.277, 11.816], [4.524, 10.298, 5.757], [1.972, 4.996, 6.303], [3.236, 10.306, 9.852], [2.17, 4.622, 10.899], [4.467, 2.227, 11.704], [3.104, 3.962, 6.874], [9.846, 6.29, 11.839], [6.004, 8.992, 10.881], [0.94, 8.503, 10.074], [8.634, 6.542, 12.875], [0.782, 8.746, 11.67], [3.394, 1.09, 12.122], [7.641, 2.783, 10.183], [4.598, 0.019, 7.395], [3.506, 0.895, 5.094], [0.924, 6.164, 6.769], [7.426, 4.479, 6.15], [9.435, 8.549, 8.467], [10.338, 4.755, 12.025], [7.347, 9.594, 11.543], [1.912, 10.171, 6.699], [0.801, 6.593, 8.338], [9.848, 1.529, 6.102], [7.986, 6.888, 15.151], [5.846, 6.024, 11.128], [3.828, 8.836, 5.533], [8.517, 1.318, 12.086], [4.62, 3.964, 6.206], [7.09, 3.236, 13.009], [4.483, 5.648, 10.363], [10.416, 7.561, 9.261], [3.237, 8.404, 8.052], [5.869, 1.455, 11.469], [5.598, 6.026, 12.674], [0.575, 7.27, 12.316], [3.373, 10.118, 11.476], [7.57, 10.186, 7.351], [0.806, 0.824, 13.946], [2.565, 8.672, 6.577], [9.962, 9.634, 11.927], [9.697, 3.078, 6.508], [7.251, 2.29, 11.688], [6.34, 7.453, 10.666], [1.309, 6.128, 14.793], [2.15, 1.126, 5.977], [9.974, 0.565, 7.415], [9.91, 5.659, 6.385], [6.497, 2.114, 6.738], [3.495, 4.456, 9.95], [7.138, 0.727, 6.167], [8.71, -0.098, 11.298], [8.919, 4.444, 6.856], [8.658, 4.427, 8.475], [4.135, 9.626, 8.68], [7.357, 4.148, 9.385], [5.589, 9.427, 9.368], [1.386, 4.314, 12.279], [6.092, 4.233, 8.353], [1.91, 5.112, 13.63], [2.488, 2.455, 6.873], [8.942, 10.105, 8.233], [6.124, 3.7, 6.809], [1.508, 7.546, 6.095], [8.492, 1.073, 5.322], [7.08, 5.116, 10.628], [8.842, 0.213, 9.721], [9.525, 6.681, 10.308], [3.309, 4.565, 8.339], [6.03, 0.002, 5.221], [0.724, 1.404, 5.245], [4.083, 2.986, 10.329], [3.889, 2.225, 20.585], [5.639, 3.342, 20.866], [0.392, 4.752, 20.385], [5.632, 4.713, 22.335], [2.043, 6.078, 18.635], [7.274, -0.272, 18.383], [7.532, 4.853, 18.266], [7.392, 0.759, 21.976], [7.39, 10.002, 20.394], [0.386, 8.295, 17.051], [2.138, 9.963, 22.348], [5.512, 2.412, 16.734], [7.386, 7.476, 20.577], [5.756, 1.035, 18.366], [2.207, 8.843, 18.732], [9.208, 0.803, 18.42], [2.31, 7.474, 17.059], [3.907, -0.273, 18.237], [0.49, 4.821, 18.183], [2.187, 2.17, 16.899], [3.877, 4.753, 20.385], [9.118, 2.247, 17.031], [9.143, 3.341, 20.869], [9.136, 4.716, 22.336], [0.579, 0.659, 16.37], [5.62, 3.923, 18.64], [9.144, 9.963, 22.346], [5.64, 9.964, 22.349], [5.637, 8.594, 20.876], [3.719, 4.811, 18.316], [3.886, 10.001, 20.392], [5.651, 8.927, 18.735], [0.392, 2.226, 20.587], [3.883, 6.004, 21.97], [2.14, 3.343, 20.873], [0.406, 10.002, 18.204], [0.391, 10.004, 20.388], [0.385, 7.478, 20.58], [5.643, 1.906, 22.396], [2.132, 7.156, 22.4], [9.172, 3.607, 18.78], [3.835, 3.583, 16.702], [3.924, 1.065, 16.704], [3.89, 0.756, 21.976], [7.455, 3.407, 16.864], [6.956, 6.622, 17.597], [2.127, 9.4, 12.178], [2.142, 1.906, 22.403], [5.637, 7.154, 22.398], [9.362, 5.922, 17.754], [7.578, 0.754, 16.405], [7.384, 6.006, 21.965], [7.141, 9.044, 16.56], [7.382, 4.752, 20.381], [5.53, 7.656, 16.572], [9.137, 8.594, 20.872], [0.391, 0.755, 21.976], [0.366, 3.23, 16.918], [1.451, 5.541, 16.339], [8.927, 7.658, 16.801], [7.393, 2.227, 20.582], [9.133, 7.156, 22.397], [5.263, 6.977, 14.783], [2.043, 0.775, 18.395], [2.135, 8.594, 20.873], [3.885, 7.477, 20.586], [2.174, 7.446, 15.013], [2.174, 3.473, 18.695], [2.136, 4.714, 22.347], [9.14, 1.906, 22.403], [8.94, 8.786, 18.647], [0.385, 6.008, 21.97], [4.179, 6.399, 17.282], [5.781, 2.363, 14.811], [8.816, 2.556, 13.575], [5.594, 4.66, 14.56], [5.772, 3.397, 13.865], [9.105, 9.538, 15.467], [5.52, 5.908, 14.007], [1.382, 2.74, 12.632], [10.194, 6.333, 14.711], [4.638, 3.304, 12.894], [7.971, 10.026, 15.906], [10.557, 0.956, 15.09], [8.91, 6.599, 14.224], [3.887, 8.873, 16.744], [9.515, 1.838, 15.061], [2.227, 2.476, 14.849], [3.442, 3.879, 14.574], [1.528, 1.995, 13.799]]}, "run_times": ["melt and quench of 2 cells with the learned potential PET-MAD, 64 runs (162 atoms): 2,270 to 5,914 s each on 4 vCPUs (AMD EPYC, Intel Xeon).", "r²SCAN relaxation, 128 runs (162 atoms): 100 to 643 s each on 16 vCPUs (AMD EPYC, Intel Xeon).", "HSE06 single point, 4 runs (162 atoms): 391 to 588 s each on 16 vCPUs (AMD EPYC)."]}